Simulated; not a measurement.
{"formula": "Na2CrSb2S6", "space_group": "C2/m", "property": "relaxed structure and formation energy", "method": {"name": "r²SCAN", "program": "dft", "known_error": "On magnetic metals in our tests, it missed measured formation enthalpies by 0.08 eV per atom and volumes by 2% on average. Its competing phases and elements may have used any of our builds. Put on one zero, their energies agreed within 0.13 meV per atom in nine of ten, but about one magnetic run in fifty ended in another state."}, "notes": ["A learned potential took the relaxation's first steps, and DFT finished it. No distortion of lower symmetry was looked for, except any that an order of spins or orbitals brings, so the crystal may be unstable against one.", "The values with spin–orbit coupling rest on a further run, with no atom moved and the spins started along c. All the others leave it out.", "The hull is built from a list of measured and predicted phases of these elements, in the same method. Most of those were relaxed by a learned potential and then loosely by DFT, which in a few left the potential's cell as it was.", "In our tests the cohesive energies of 22 transition metals missed by 0.4 eV per atom on average, and a compound carries its elements' errors in proportion.", "The states at the Fermi level are averaged over about 0.1 eV.", "A label such as S1 counts that element's sites, in the structure's order.", "Our list of phases has no other structure of this formula, so none was compared.", "Without a U, r²SCAN can turn an insulating sulfide or selenide with moments into a metal, as r²SCAN did GaV₄S₈ in our tests, though most such metals had no gap in HSE06 either.", "r²SCAN can give a metal moments that are too large, or that the real one lacks, and can choose the wrong order."], "caution": "Some of these results are doubtful; see the notes after them.", "structure": {"cell": {"a": 6.62, "b": 11.078, "c": 7.107, "beta": 108.76}, "sites": [["Na", "4g", 0, 0.1754, 0], ["Cr", "2c", 0, 0, 0.5], ["Sb", "4h", 0, 0.3325, 0.5], ["S", "4i", 0.2191, 0, 0.286], ["S", "8j", 0.2255, 0.1546, 0.7126]], "relaxed_in": "r²SCAN", "before_relaxation": {"source": "a calculated one from the Alexandria database", "space_group": "C2/m", "cell": {"a": 6.667, "b": 11.138, "c": 7.171, "beta": 108.87}, "sites": [["Na", "4g", 0, 0.175, 0], ["Cr", "2c", 0, 0, 0.5], ["Sb", "4h", 0, 0.3326, 0.5], ["S", "4i", 0.2158, 0, 0.2891], ["S", "8j", 0.2234, 0.1533, 0.7096]]}}, "values": {"formation_energy_eV_per_atom": -0.77, "energy_above_hull_meV_per_atom": 58, "cohesive_energy_eV_per_atom": 3.36, "band_gap_eV": 0.0, "states_at_fermi_level_per_eV_per_atom": 0.3, "unenhanced_sommerfeld_coefficient_mJ_per_K2_per_mol_of_atoms": 0.71, "density_g_per_cm3": 3.59, "volume_Å3_per_atom": 22.43, "magnetic_order": "ferromagnetic", "kind_of_order_is_decided_in_this_method": false, "net_moment_μB_per_formula_unit": 2.2, "formation_energy_with_spin_orbit_eV_per_atom": -0.764, "band_gap_with_spin_orbit_eV": 0.0, "states_at_fermi_level_with_spin_orbit_per_eV_per_atom": 0.31, "dimensions_of_bonding": 3, "is_polar": false, "nearest_neighbours_Å": {"Cr–S": 2.42, "Sb–S": 2.64, "Na–S": 2.85}, "neighbours": {"Na": "6 S (2 at 2.85, 2 at 2.90 and 2 at 2.94 Å) [NaS₆ octahedron, angles 73 to 101°]", "Cr": "6 S (2 at 2.42 and 4 at 2.45 Å) [CrS₆ octahedron]", "Sb": "6 S (2 at 2.64 and 4 at 2.72 Å) [SbS₆ octahedron, angles 79 to 96°]", "S1": "1 Cr at 2.42 Å, 2 Sb at 2.72 Å and 2 Na at 2.85 Å", "S2": "1 Cr at 2.45 Å, 2 Sb at 2.64 and 2.72 Å and 2 Na at 2.90 and 2.94 Å"}, "shortest_distances_of_other_pairs_Å": {"Cr–Sb": 3.68, "Na–Na": 3.7, "Sb–Sb": 3.71, "Na–Sb": 3.96}, "lowest_mixture_of_other_formulas": [{"formula": "NaSbS2", "space_group": "C2/c", "share_of_atoms": 0.545, "formation_energy_eV_per_atom": -0.808, "structure_is_from": "the Materials Project"}, {"formula": "CrSbS3", "space_group": "Pnma", "share_of_atoms": 0.227, "formation_energy_eV_per_atom": -0.693, "structure_is_from": "the Materials Project"}, {"formula": "NaCrS2", "space_group": "R-3m", "share_of_atoms": 0.182, "formation_energy_eV_per_atom": -1.269, "structure_is_from": "the Materials Project"}, {"formula": "S", "share_of_atoms": 0.045}], "energy_above_that_mixture_meV_per_atom": 58}, "notes_on_the_results": {"notes": ["Through its 6 S, Na shares edges with 3 Na, 2 Cr and 4 Sb, and corners with 2 Cr and 4 Sb. Through its 6 S, Cr shares edges with 4 Na and 6 Sb, and corners with 4 Na. Through its 6 S, Sb shares edges with 4 Na, 3 Cr and 3 Sb, and corners with 4 Na.", "The formation energy is relative to bcc Na, antiferromagnetic bcc Cr, rhombohedral Sb and orthorhombic S₈.", "The magnetic order is undecided, since the lowest states are too close to rank with confidence.", "Its Fermi level lies about 0.5 eV below a gap of about 0.6 eV, with 1 hole between them for every 11 atoms."]}, "run_times": {"relaxation_and_ground_state": ["The learned potential PET-OMat, first guess at the structure, which DFT may not use (11 atoms): 8 s on 4 vCPUs (Intel Xeon).", "r²SCAN single point, 2 runs (11 atoms): 25 s (36 k-points, spin-polarised) and 25 s (160 k-points, light settings) on 4 vCPUs (Intel Xeon).", "r²SCAN single point, 13 runs (spin-polarised): from 8 s (11 atoms, 180 k-points, light settings) to 47 s (44 atoms, 40 k-points, light settings) on 16 vCPUs, summing to 4.6 min.", "r²SCAN relaxation (11 atoms, 180 k-points, spin-polarised, 6 steps): 30 s on 16 vCPUs (Intel Xeon).", "r²SCAN single point with band energies, 2 runs (11 atoms, 384 k-points, spin-polarised): 27 s (bands at 31 k-points) and 69 s (bands at 272 k-points) on 16 vCPUs (Intel Xeon).", "r²SCAN single point with density of states (11 atoms, 84 k-points, 672-point k-mesh for the density of states, spin-polarised): 15 s on 16 vCPUs (Intel Xeon).", "r²SCAN+SOC single point with density of states (11 atoms, 84 k-points, 672-point k-mesh for the density of states): 95 s on 16 vCPUs (Intel Xeon).", "Together these used 2.3 vCPU-hours."]}}